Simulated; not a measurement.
{"formula": "Li2O", "space_group": "Pnma", "property": "point defect", "of": {"defect": "Na on Li's site", "site": ["Li", "4c", 0.011, 0.25, 0.159]}, "method": {"name": "HSE06 supercell at one k-point, with the atoms held where r²SCAN left them after a search in PBEsol, and corrected for its size", "program": "VASP 6.6.1, with our DFT code for the band gap and the permittivities, and pydefect 0.10.1 for the correction", "known_error": "This sort of defect wasn't checked systematically, but donors' levels deeper than 0.1 eV were 0.3 eV from measured ones on average, and anion vacancies' 0.5 eV; it binds localised holes less deeply than our study in r²SCAN, by up to 2 eV in the widest gaps."}, "notes": ["An electron that might trap itself beside it wasn't sought.", "The remaining notes are on the crystal's structure and ground state.", "The gap in r²SCAN is typically 20 to 30% too narrow, by our tests."], "caution": "Some of these results are doubtful; see the notes after them.", "structure": {"cell": {"a": 5.054, "b": 3.089, "c": 5.813}, "sites": [["Li", "4c", 0.011, 0.25, 0.159], ["Li", "4c", 0.141, 0.25, 0.5799], ["O", "4c", 0.2541, 0.25, 0.9005]], "relaxed_in": "r²SCAN", "starting_structure": "a calculated one from the Materials Cloud three-dimensional crystals database, as copied in the data set Massive Atomic Diversity"}, "values": {"stable_charges": null, "transition_levels": null}, "ground_state": {"method": "r²SCAN", "program": "our DFT code", "energy_above_hull_meV_per_atom": 89, "magnetic_order": "none"}, "notes_on_the_results": {"notes": ["Charges from +2 to −2 were calculated, in a supercell of 96 atoms whose images lie 9.9 Å apart. There, at one mean-value k-point, away from Γ, VASP relaxed 18 defect structures with PBEsol, and then, with r²SCAN, the best at each charge that the defect held. A relaxation stops, often at its first step in the second functional, once it is predicted to gain under 4 meV more in the first or 8 meV in the second, and that gain is counted. One that runs out of steps may have up to 50 meV left. The size correction (after Kumagai and Oba) uses a static permittivity of 11.6 to 14.8 by axis. Of two sites it is on the one that is lowest at a charge of 0, by 0.64 eV in PBEsol. Its other charges were started only there, and on another site its levels may differ.", "VASP then ran HSE06 on two of the defect's structures and on the perfect cell, with the atoms held. Those are the states that were stable in r²SCAN or might become so, and the hybrid hasn't tested any other charge. The valence-band top is the perfect cell's highest level, moved by r²SCAN's step from its k-point to the true top, and the gap of 7.5 eV is HSE06's by our DFT code.", "Its levels in HSE06 aren't settled, since the study in r²SCAN, with self-interaction taken out, traps a hole on it, and the hybrid binds it less than that study does, and by under 0.6 eV if at all, on a structure from that study.", "Counting from the valence-band top, the study from r²SCAN's energies, in the same gap, has (+1/0) at 0.88 eV. That study's energy at a charge of +1 isn't plain r²SCAN's, whose self-interaction tends to spread a carrier. The trapped hole's energy is taken from its orbital, as calculated in the same structure without that carrier.", "These further numbers aren't settled. By HSE06's own states, at +1 and 0, (+1/0) lies 0.14 eV above the valence-band top.", "The remaining notes are on the crystal's structure and ground state.", "The crystal lies 89 meV per atom above another structure of this formula, a measured one (COD 4121514) in space group Fm-3m."]}, "run_times": {"this_property": ["Our DFT code, r²SCAN single point (12 atoms, 108 k-points): 5 s on 4 vCPUs (AMD EPYC).", "Our DFT code, HSE06 single point (12 atoms, 72 k-points): 8 s on 16 vCPUs (AMD EPYC).", "Our DFT code, r²SCAN single point with band energies (12 atoms, 250 k-points, bands at 4 k-points): 6 s on 4 vCPUs (AMD EPYC).", "Our DFT code, r²SCAN DFPT Γ-point phonons, permittivity and Born charges with their ground state (12 atoms, 108 k-points, further k-points of its own for the field's response): 8 s on 16 vCPUs (AMD EPYC).", "pydefect, finite-size charge corrections, 21 runs: 2 to 3 s each on 4 vCPUs, summing to 50 s.", "Its runs, timed or not, include those on the perfect crystal, and the semilocal search for the defect's structures."]}}